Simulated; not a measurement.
{"formula": "Ag6Zn3Al2", "space_group": "R-3m", "property": "plasma frequency and Fermi velocity", "method": {"name": "r²SCAN", "program": "The DFT code and BoltzTraP2 26.3.1", "known_error": "In our tests on 28 metals, its plasma frequencies missed the measured ones by 13% in the median and were mostly too high, most of all in the magnets Fe and FeSn, at 1.7 and 2.6 times the measured."}, "notes": ["BoltzTraP2 interpolated the bands from 2312 irreducible k-points. The sums over the Fermi surface are at 300 K, without spin–orbit coupling. The plasma frequency is Drude's, unscreened. All electrons are taken to have one mean free path λ, which isn't calculated. Correlations that make electrons heavier are left out."], "structure": {"cell": {"a": 2.88, "c": 73.993}, "sites": [["Ag", "6c", 0, 0, 0.09], ["Ag", "6c", 0, 0, 0.183], ["Ag", "6c", 0, 0, 0.3633], ["Zn", "3a", 0, 0, 0], ["Zn", "6c", 0, 0, 0.2735], ["Al", "6c", 0, 0, 0.4537]], "relaxed_in": "r²SCAN", "starting_structure": "a calculated one from the Alexandria database"}, "values": {"plasma_frequency_eV": 6.96, "rms_fermi_velocity_1e5_m_per_s": 10.0, "resistivity_times_mean_free_path_1e-16_ohm_m2": 11.1, "lowest_plasma_frequency_eV": 6.83, "highest_plasma_frequency_eV": 7.21, "resistivity_times_mean_free_path_along_best_axis_1e-16_ohm_m2": 10.5, "resistivity_times_mean_free_path_along_worst_axis_1e-16_ohm_m2": 12.5}, "ground_state": {"method": "r²SCAN", "program": "dft", "energy_above_hull_meV_per_atom": 39, "magnetic_order": "none"}, "notes_on_the_results": {"notes": ["The plasma frequency is 6.83 eV in the ab plane and 7.21 along c, with a root mean square of 6.96. On their own k-mesh, these sums have 0.30 states per eV and atom at the Fermi level.", "The resistivity times λ is 10.5 × 10⁻¹⁶ Ω m² in the ab plane and 12.5 along c, with a harmonic mean of 11.1."]}, "run_times": {"this_property": ["r²SCAN single point with band energies (11 atoms, 361 k-points, bands at 60 k-points): 18 s on 4 vCPUs (AMD EPYC).", "r²SCAN single point with band energies, 12 runs (11 atoms, 361 k-points): from 10 s (bands at 130 k-points) to 29 s (bands at 578 k-points) on 16 vCPUs (AMD EPYC), summing to 4.1 min.", "BoltzTraP2, band interpolation and Boltzmann transport, 5 runs (11 atoms, 7 bands): from 12 s (306 irreducible k-points) to 41 s (2,312 irreducible k-points) on 4 vCPUs (Intel Xeon), summing to 1.7 min.", "Together these used 74 vCPU-minutes."]}}